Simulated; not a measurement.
{"formula": "V5W4Rh", "space_group": "P4/mmm", "property": "orbital make-up of the electronic states", "method": {"name": "r²SCAN, with Löwdin's projections of the states", "program": "our DFT code", "known_error": "In our tests on 61 crystals, our DFT code and VASP agreed within 0.05 eV on a centre and 1 point on a share nine times in ten, but another choice of orbitals often changes a share by 10 to 60% of itself, and typically moves a centre by 0.1 eV, or by 0.3 for an early metal's d and 0.7 for a metal's p."}, "notes": ["Our DFT code projects the states on free atoms' orbitals, made orthogonal by Löwdin's method, and our own script averages over energy, so counts and shares are approximate.", "A shell's centre is the mean energy of the middle 80% of its filled states, over all its element's atoms, and its marks are the means around their 10% and 90% points. Its count includes its share of the bonds, so a formally empty shell has one too.", "Energies are from the Fermi level, and states are counted down to −12 eV, or −17 for V 3d and W 5d. A shell may have gaps between its marks, so its centre is a mean and needn't be a level. Weight in a distant band can pull a mark far out, and the centre too.", "Densities of states are of both spins, and are converged to about 5%, except beside narrow peaks and in dips. Those at the Fermi level are averaged over about 0.1 eV, so beside a steep edge they take in its tail.", "The rest of the states lies in shells that aren't named, such as most elements' outer s, or in no orbital, as between the atoms. Most metals' empty p shells aren't projected on, so their neighbours' counts and shares take in part of that weight.", "These states are calculated without spin–orbit coupling, which would split W 5d."], "structure": {"cell": {"a": 3.057, "c": 15.277}, "sites": [["V", "1a", 0, 0, 0], ["V", "2g", 0, 0, 0.2021], ["V", "2g", 0, 0, 0.3993], ["W", "2h", 0.5, 0.5, 0.1004], ["W", "2h", 0.5, 0.5, 0.3026], ["Rh", "1d", 0.5, 0.5, 0.5]], "relaxed_in": "r²SCAN", "starting_structure": "a calculated one from the Alexandria database"}, "values": {"filled_shells": {"V 3d": {"electrons_per_atom": 3.9, "centre_eV": -1.95, "lower_mark_eV": -4.2, "upper_mark_eV": -0.5}, "W 5d": {"electrons_per_atom": 5.1, "centre_eV": -2.39, "lower_mark_eV": -4.3, "upper_mark_eV": -0.7}, "Rh 4d": {"electrons_per_atom": 8.3, "centre_eV": -3.64, "lower_mark_eV": -5.0, "upper_mark_eV": -1.6}}, "states_at_the_fermi_level_per_eV_per_atom": 0.67, "mean_states_per_eV_per_atom_in_ranges_from_the_fermi_level": {"−1.5 to 0 eV": 1.12, "−0.3 to 0 eV": 0.65, "0 to 0.3 eV": 0.91, "0 to 1.5 eV": 0.84}, "shares_at_the_fermi_level_percent": {"V 3d": 54, "W 5d": 22, "Rh 4d": 10, "the rest": 14}, "states_at_the_fermi_level_per_eV_per_atom_of_its_element": {"V 3d": 0.72, "W 5d": 0.37, "Rh 4d": 0.69}}, "ground_state": {"method": "r²SCAN", "program": "our DFT code", "energy_above_hull_meV_per_atom": 58, "magnetic_order": "none"}, "notes_on_the_results": {"notes": ["Within 1.5 eV of the Fermi level the density of states, per eV and atom and averaged over about 0.1 eV, is highest (1.42) at −0.95 eV. Within 1.5 eV of the Fermi level it is lowest (0.60) at +1.35 eV."]}, "run_times": {"this_property": ["Our DFT code, r²SCAN single point with density of states (10 atoms, 432 k-points, 2,205-point k-mesh for the density of states): 18 s on 16 vCPUs (AMD EPYC)."]}}